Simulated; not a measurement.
{"formula": "CuTe", "space_group": "P-3m1", "property": "band gap", "method": {"name": "HSE06, without phonons or spin–orbit coupling", "program": "dft", "known_error": "In our tests HSE06 closed several narrow gaps, of up to 0.3 eV, and an optical one of 0.75 eV. A zero can also be false where the real crystal has a lower symmetry."}, "notes": ["The calculation keeps the crystal's symmetry, so it could miss a gap that needs orbitals or charges to order, or atoms to pair."], "structure": {"cell": {"a": 3.88, "c": 7.199}, "sites": [["Cu", "2d", "1/3", "2/3", 0.0914], ["Te", "2d", "1/3", "2/3", 0.7326]], "relaxed_in": "r²SCAN+rVV10", "starting_structure": "a calculated one from the Alexandria database"}, "values": {"band_gap_eV": 0.0, "band_gap_with_spin_orbit_eV": null}, "ground_state": {"method": "r²SCAN+rVV10", "program": "dft", "energy_above_hull_meV_per_atom": 8, "band_gap_eV": 0.0, "band_gap_with_spin_orbit_eV": 0.0, "magnetic_order": "none"}, "notes_on_the_results": {"notes": ["HSE06 with spin–orbit coupling wasn't run, since so plain a metal would have no gap with it either.", "The remaining notes are on the crystal's structure and ground state.", "The crystal lies 8 meV per atom above another structure of this formula, a measured one (COD 1526237) in space group Pmmn."]}, "run_times": {"this_property": ["HSE06 single point with band energies (4 atoms, 196 k-points, bands at 4 k-points): 22 s on 16 vCPUs (AMD EPYC).", "HSE06 single point (4 atoms, 196 k-points): 10 s on 16 vCPUs (AMD EPYC).", "Together these used 8.5 vCPU-minutes."]}}